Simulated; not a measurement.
{"material": "amorphous Zr₀.₉Si₀.₁O₂ on GaN", "family": "amorphous insulators on GaN and silicon carbide", "design": {"channel": "GaN", "host": "Zr", "guest": "Si", "share": 0.1, "nitrogen": 0}, "what": "one cell of amorphous Zr₀.₉Si₀.₁O₂", "formula": "Zr30O66Si3", "method": "Quenched from the melt with the learned potential PET-MAD, which also gave the vibrations, and relaxed with its cell in r²SCAN (our DFT code). The gap with vibrations is from one snapshot, so its difference from the gap at rest is noisy. A gap is at Γ. It passes over one filled level for every 20 anions, and up to as many empty ones that are spread over fewer than ten atoms. The optical permittivity is from r²SCAN in VASP.", "check_against_measurements": {"summary": "Barriers for holes were compared with 18 photoemission values from three groups, mostly of simple oxides on GaN. A change of insulator within one group's values was 0.63 eV off, against 1.03 eV for predicting no change, but among the metal oxides alone it was hardly better than predicting no change. Barriers for electrons failed the same check (1.6 eV off, no better than no change), and oxynitrides, the interface's own dipole and the other properties are unchecked.", "properties": {"barrier for holes": {"bar": "missed, with an error in a change of 0.63 eV, where 0.5 was allowed and predicting no change gives 1.03", "least_change_taken_as_resolved": "0.65 eV"}}, "failed": {"barrier for electrons": "an error in a change of 1.63 eV, against a bar of 0.50 and 1.60 for predicting no change"}}, "known_limit": "Against 12 measured cases on GaN and SiC, ten of this method's conduction edges were within about 0.8 eV, as often high as low. MgO's was about 3 eV too low, and that of an oxide of Al and Ti 1.5 eV too high. So a change in the barrier for electrons between insulators was no better than predicting none.", "caveats": ["By our own rule, a cell is partly crystallised if its cations' strongest Bragg peak is over half a perfect crystal's. Glassy ones have 0.15 to 0.4 of it, and some lie between.", "The hybrid's gaps of these glasses can miss those of real films by about 2 eV either way. Silica's is 9.9 eV against a measured 8.9 (Afanas'ev and Stesmans, 2000), and MgO's barriers on GaN are 2.3 eV for holes and 0.1 for electrons, against a measured 1.2 and 2.8 (Supardan and colleagues, 2019)."], "quench_ps": 13.8, "partly_crystallised": false, "density_g_cm3": 4.751, "optical_permittivity_zz": 4.112, "gap_ev": {"r2scan": 4.343, "hse06": 5.421, "dielectric_dependent_pbe0": 6.127, "dielectric_dependent_pbe0_with_vibrations": 5.877}, "cations": {"Si": {"anions_around": 4.0, "median_bond_angstrom": 1.63}, "Zr": {"anions_around": 6.267, "median_bond_angstrom": 2.123}}, "largest_force_left_ev_angstrom": 0.056, "structure_from_learned_potential": {"lattice_angstrom": [[11.072, 0.0, 0.0], [0.0, 11.072, 0.0], [0.0, 0.0, 11.072]], "sites_fractional": [["Si", 0.9052, 0.7014, 0.6925], ["O", 0.9822, 0.3332, 0.2742], ["O", 0.5682, 0.602, 0.0158], ["O", 0.4146, 0.3033, 0.7607], ["Zr", 0.7483, 0.01, 0.9432], ["Zr", 0.4812, 0.9491, 0.4619], ["Zr", 0.2687, 0.1943, 0.7875], ["Zr", 0.382, 0.2577, 0.4163], ["O", 0.8476, 0.3096, 0.5227], ["O", 0.2313, 0.1078, 0.1252], ["O", 0.1854, 0.3692, 0.725], ["Zr", 0.9938, 0.5617, 0.0668], ["O", 0.3305, 0.5915, 0.0994], ["O", 0.3168, 0.8275, 0.6737], ["O", 0.5569, 0.755, 0.8119], ["Zr", 0.6752, 0.2761, 0.4374], ["Zr", 0.4583, 0.9157, 0.7588], ["O", 0.5573, 0.8442, 0.5933], ["Zr", 0.5037, 0.4731, 0.1456], ["O", 0.4817, 0.6216, 0.2739], ["O", 0.3958, 0.3482, 0.0747], ["O", 0.1208, 0.4377, 0.1236], ["O", 0.9814, 0.1109, 0.5748], ["O", 0.0536, 0.6981, 0.9612], ["O", 0.982, 0.8725, 0.2105], ["Zr", 0.1993, 0.963, 0.3706], ["O", 0.9298, 0.9484, 0.9804], ["O", 0.9493, 0.3286, 0.7512], ["Zr", 0.4111, 0.6832, 0.9597], ["Zr", 0.0549, 0.4379, 0.6195], ["Si", 0.1085, 0.0591, 0.6323], ["O", 0.7904, 0.1832, 0.3096], ["O", 0.8645, 0.116, 0.8338], ["O", 0.3712, 0.0672, 0.862], ["Zr", 0.3422, 0.9658, 0.0498], ["Zr", 0.837, 0.1918, 0.6687], ["O", 0.6151, 0.0384, 0.8132], ["Zr", 0.5568, 0.1913, 0.7048], ["O", 0.3379, 0.0722, 0.4037], ["O", 0.8713, 0.522, 0.1957], ["Zr", 0.9675, 0.211, 0.3989], ["O", 0.3373, 0.4024, 0.514], ["O", 0.3413, 0.5686, 0.8438], ["O", 0.2168, 0.1557, 0.6177], ["O", 0.1591, 0.9323, 0.9861], ["Zr", 0.3348, 0.4719, 0.6987], ["Zr", 0.4493, 0.5341, 0.4306], ["O", 0.599, 0.9248, 0.3325], ["O", 0.3426, 0.8263, 0.4204], ["O", 0.4513, 0.5959, 0.6081], ["O", 0.6883, 0.5674, 0.7691], ["O", 0.694, 0.854, 0.0112], ["Zr", 0.3161, 0.7123, 0.2351], ["O", 0.0663, 0.0761, 0.3198], ["O", 0.7322, 0.1181, 0.0793], ["Zr", 0.6197, 0.6757, 0.6319], ["Zr", 0.8172, 0.5698, 0.3988], ["O", 0.2682, 0.5773, 0.3659], ["O", 0.707, 0.3011, 0.7631], ["O", 0.25, 0.3171, 0.2938], ["O", 0.0373, 0.7708, 0.6856], ["O", 0.076, 0.6467, 0.2226], ["O", 0.1673, 0.2507, 0.9306], ["O", 0.4575, 0.0574, 0.6228], ["O", 0.8975, 0.3677, 0.9866], ["O", 0.1448, 0.9439, 0.5521], ["Zr", 0.06, 0.0055, 0.1222], ["O", 0.9896, 0.532, 0.4525], ["Zr", 0.1194, 0.4591, 0.324], ["Si", 0.0042, 0.7578, 0.2949], ["O", 0.5343, 0.2991, 0.55], ["Zr", 0.198, 0.7547, 0.5723], ["O", 0.6949, 0.1341, 0.5784], ["Zr", 0.6233, 0.0638, 0.2222], ["O", 0.8456, 0.7778, 0.805], ["O", 0.2276, 0.8884, 0.2073], ["O", 0.4894, 0.3866, 0.3253], ["Zr", 0.7006, 0.7, 0.924], ["O", 0.3643, 0.849, 0.9027], ["O", 0.6387, 0.58, 0.4727], ["Zr", 0.9876, 0.2214, 0.9208], ["O", 0.6537, 0.3799, 0.111], ["O", 0.0929, 0.3304, 0.4754], ["O", 0.1845, 0.576, 0.6194], ["O", 0.4846, 0.0545, 0.1187], ["O", 0.9831, 0.1688, 0.0887], ["O", 0.5467, 0.1606, 0.3585], ["O", 0.739, 0.4123, 0.3348], ["Zr", 0.0387, 0.8535, 0.8759], ["O", 0.4172, 0.8075, 0.1149], ["O", 0.8689, 0.7236, 0.3348], ["Zr", 0.2366, 0.2886, 0.1089], ["O", 0.8114, 0.6935, 0.5803], ["O", 0.9339, 0.5561, 0.7211], ["Zr", 0.8147, 0.3375, 0.1729], ["O", 0.8336, 0.5788, 0.958], ["O", 0.1012, 0.7874, 0.4026], ["Zr", 0.813, 0.4471, 0.8259], ["O", 0.0958, 0.0404, 0.777]]}, "structure_after_r2scan": {"lattice_angstrom": [[10.96, -0.272, -0.033], [-0.272, 11.007, -0.266], [-0.033, -0.266, 11.247]], "sites_fractional": [["Si", 0.9093, 0.6892, 0.6991], ["O", 0.9626, 0.319, 0.2864], ["O", 0.5608, 0.6158, 0.0115], ["O", 0.4048, 0.3218, 0.7428], ["Zr", 0.699, 0.0315, 0.9555], ["Zr", 0.4924, 0.9307, 0.4612], ["Zr", 0.2535, 0.2116, 0.7813], ["Zr", 0.3909, 0.2651, 0.3925], ["O", 0.8593, 0.3008, 0.5442], ["O", 0.2689, 0.1124, 0.1262], ["O", 0.173, 0.3723, 0.7222], ["Zr", 0.9933, 0.5606, 0.0674], ["O", 0.3148, 0.602, 0.0846], ["O", 0.3125, 0.8116, 0.6728], ["O", 0.5646, 0.7545, 0.8065], ["Zr", 0.6867, 0.2603, 0.4519], ["Zr", 0.4607, 0.9092, 0.7439], ["O", 0.5674, 0.8331, 0.5898], ["Zr", 0.4925, 0.4859, 0.1366], ["O", 0.4639, 0.6341, 0.2659], ["O", 0.3807, 0.3598, 0.062], ["O", 0.1128, 0.4396, 0.138], ["O", 0.9663, 0.0896, 0.5812], ["O", 0.0431, 0.7018, 0.9638], ["O", 0.9779, 0.8822, 0.2085], ["Zr", 0.2119, 0.9673, 0.3879], ["O", 0.9648, 0.9882, 0.9865], ["O", 0.9396, 0.3149, 0.7668], ["Zr", 0.4087, 0.6942, 0.9559], ["Zr", 0.0342, 0.4218, 0.6211], ["Si", 0.0958, 0.0466, 0.6365], ["O", 0.7938, 0.1444, 0.3458], ["O", 0.8374, 0.1057, 0.8478], ["O", 0.3854, 0.0972, 0.8085], ["Zr", 0.3645, 0.9674, 0.0631], ["Zr", 0.8284, 0.1733, 0.684], ["O", 0.6055, 0.039, 0.8047], ["Zr", 0.5312, 0.188, 0.7031], ["O", 0.3654, 0.0722, 0.3972], ["O", 0.8778, 0.523, 0.204], ["Zr", 0.9712, 0.1961, 0.4068], ["O", 0.3436, 0.4052, 0.5013], ["O", 0.3373, 0.5833, 0.8319], ["O", 0.1998, 0.153, 0.6175], ["O", 0.1833, 0.9199, 0.9918], ["Zr", 0.325, 0.4802, 0.6852], ["Zr", 0.4397, 0.5488, 0.4203], ["O", 0.6066, 0.9338, 0.3277], ["O", 0.3419, 0.8215, 0.422], ["O", 0.4491, 0.6002, 0.6028], ["O", 0.6895, 0.56, 0.7707], ["O", 0.7169, 0.8654, 0.0013], ["Zr", 0.2941, 0.7113, 0.2294], ["O", 0.0862, 0.0768, 0.3313], ["O", 0.7701, 0.1542, 0.0934], ["Zr", 0.6226, 0.6671, 0.6359], ["Zr", 0.8147, 0.573, 0.4016], ["O", 0.2521, 0.5848, 0.3662], ["O", 0.6922, 0.2923, 0.7683], ["O", 0.2389, 0.3154, 0.2899], ["O", 0.0424, 0.7615, 0.6897], ["O", 0.0779, 0.6665, 0.2085], ["O", 0.1524, 0.2465, 0.9281], ["O", 0.4593, 0.0356, 0.6076], ["O", 0.8974, 0.3608, 0.9998], ["O", 0.1456, 0.9343, 0.5587], ["Zr", 0.0872, 0.0054, 0.1325], ["O", 0.9805, 0.5251, 0.4579], ["Zr", 0.1073, 0.4476, 0.3296], ["Si", 0.0018, 0.7688, 0.288], ["O", 0.5252, 0.2755, 0.5345], ["Zr", 0.189, 0.7427, 0.5638], ["O", 0.6856, 0.1266, 0.5828], ["Zr", 0.6544, 0.0686, 0.2297], ["O", 0.8527, 0.7702, 0.8093], ["O", 0.2302, 0.8984, 0.2183], ["O", 0.4762, 0.4062, 0.3072], ["Zr", 0.7054, 0.7004, 0.9203], ["O", 0.3951, 0.8731, 0.9077], ["O", 0.6322, 0.5863, 0.4639], ["Zr", 0.9729, 0.1927, 0.9512], ["O", 0.6487, 0.4029, 0.1118], ["O", 0.0948, 0.3269, 0.4756], ["O", 0.1732, 0.5665, 0.6107], ["O", 0.5468, 0.0423, 0.0762], ["O", 0.0407, 0.1809, 0.1137], ["O", 0.5635, 0.1919, 0.3152], ["O", 0.7421, 0.3994, 0.3484], ["Zr", 0.0437, 0.8591, 0.8833], ["O", 0.4141, 0.8124, 0.1229], ["O", 0.8696, 0.7265, 0.3359], ["Zr", 0.2208, 0.2881, 0.1071], ["O", 0.8163, 0.6802, 0.5852], ["O", 0.9292, 0.5451, 0.7283], ["Zr", 0.8022, 0.348, 0.1732], ["O", 0.8251, 0.5727, 0.967], ["O", 0.1009, 0.7926, 0.3963], ["Zr", 0.8074, 0.4353, 0.8348], ["O", 0.0862, 0.0304, 0.7783]]}, "run_times": ["r²SCAN and HSE06 on the channel's crystal in our DFT code (4 atoms): 11 s on 16 vCPUs (Intel Xeon).", "melt, quench and vibrations of the glass with PET-MAD, 6 runs (99 atoms): 1,009 to 1,249 s each on 4 vCPUs (Intel Xeon).", "r²SCAN relaxation of the glass in our DFT code, 6 runs (99 atoms): 98 to 351 s each on 16 vCPUs (AMD EPYC, Intel Xeon).", "levels of the glass in our DFT code, once with HSE06 and twice with dielectric-dependent PBE0, 6 runs (99 atoms): 183 to 368 s each on 16 vCPUs (AMD EPYC).", "melt and quench of the insulator on the channel with PET-MAD, 10 runs (285 atoms): 648 to 1,609 s each on 16 vCPUs (AMD EPYC, Intel Xeon).", "r²SCAN relaxation of the stack in our DFT code, 10 runs (375 atoms): 331 to 1,126 s each on 16 vCPUs (AMD EPYC, Intel Xeon)."]}